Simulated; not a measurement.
{"material": "amorphous SiO₂/largely crystalline HfO₂ with an oxide layer of Po, at 10.9×10¹⁴ cations/cm²", "family": "thinner and thicker dipole layers between amorphous silica and largely crystalline hafnia", "design": {"dopant": "Po", "codopant": null, "share": 50, "cations": 12}, "added_cations_1e14_per_cm2": {"Po": 10.88}, "method": "Learned potentials made this structure. NEP89 quenched the two films, and PET-MAD relaxed them, and then, with every mass set to 25 u, melted the middle of the stack at 5000 K, held it at 3200 K for 4.5 ps, cooled it to 1400 K in 9 ps and then to 100 K, and relaxed it. r²SCAN at 500 eV (PAW, Γ point, dipole correction) then relaxed it for up to 12 steps, towards 0.12 eV/Å. Atoms tagged 0 stayed where the potentials put them, and those tagged 2 moved as one body. The undoped stacks' and crystalline oxides' values were calculated beforehand in the DFT code, with the same PAW files. A threshold shift is the vacuum step of a blank, which is the same stack with a layer of HfO₂, less this stack's. The blank's layer has as many cations as this one. What HSE06 adds to the blank is taken from a blank with eight. No cell was tested for whether bonds still join the silica to the hafnia.", "check_against_measurements": "At this dose the method failed its check. With La, Al and Y, mean shifts from the blank were 0.37 V off, where predicting no shift gives 0.29, though the three came out in the measured order. From the stack with no layer, which wasn't the check's zero, they were 0.20 V off. The measured values were interpolated or scaled from other doses, and the other elements and quantities are unchecked at this one. No measured shift was compared for Po.", "limits": "There is no silicon channel, gate metal or fixed charge, and the layer was put at the interface by hand. The potentials have no explicit long-range electrostatics. PET-MAD's energies favour large dipoles more than r²SCAN's do, so it probably exaggerates differences between layers. The slab's free faces can set its gap. The melt's height is fixed by an assumed volume for each oxide, which the added thickness mostly repeats.", "note": "This is one small glass. Its step scatters from glass to glass by 0.6 to 1.2 V, depending on the layer, so only the mean of many is a prediction. A state's shares are as the DFT code divides it among the atoms, and another division would give other shares.", "zero_of_the_shifts": "The blank only adds HfO₂ to HfO₂, which should shift nothing, yet its vacuum step lies 0.41 ± 0.05 V from that of the stack with no layer, for an unknown cause. So the zero of these shifts is unsure by about that much, and those from the blank were mostly more negative than the measured ones.", "threshold_shift_of_all_cells_V": {"mean": -0.994, "standard_error": 0.062, "cells": 125, "mean_from_the_stack_with_no_layer": -0.578}, "r2SCAN": {"vacuum_step_hafnia_less_silica_eV": 0.213, "slab_gap_eV": 2.385, "highest_filled_state_shares": {"Si": 0.0, "O": 0.95, "Hf": 0.05, "Po": 0.0}, "lowest_empty_state_shares": {"Si": 0.03, "O": 0.51, "Hf": 0.01, "Po": 0.46}, "threshold_shift_V": -1.728, "largest_force_left_eV_per_angstrom": 0.159, "dopants": {"Po": {"effective_coordination_number": 3.96, "oxygen_bond_angstrom": 2.102, "share_of_its_oxygens_on_Si": 0.3, "share_of_its_oxygens_on_Hf": 0.6}}, "Si_O_Si_bridges": 37, "oxygens_on_one_Si": 22, "O_O_bonds": 0}, "structure_from_the_learned_potentials": {"cell_angstrom": [10.5, 10.5, 31.0], "elements": "Si Si O O O Si O Si Si O O Si O O Si O O O O O O Si O O Si Si Si Si O O O Si O O O O Si O Si O O O O O Si O O O Si O O Si O Si O O Si O O O Si O Si O O O O O Si O Si O Hf O Hf O O O O O O O O O Hf Hf Hf Hf O O O O O O O Hf Hf Hf O O O O O Hf Hf O O O O Hf O Hf O O O Hf O Hf Hf O Hf O O Hf O O O O Hf Hf Hf O Hf O O O O O Hf O Hf O O O O Po O Po O O O O O O O Po O O Po O O O O Po O Po O O O Po Po O O O O Po Po Po Po O", "tags": "110100111011100001001011010000100110001000000011011111000101111100111011111111111121212121222112112221222221222212122122121212212121112121111222111111111111111111111111111111111111", "positions_angstrom": [[2.409, 7.928, 12.789], [5.734, 7.517, 9.441], [6.332, 1.3, 5.135], [3.803, 4.822, 12.308], [5.314, 8.679, 8.343], [4.929, 1.329, 5.989], [3.519, 2.924, 10.49], [8.78, 4.378, 10.391], [10.005, 9.362, 21.171], [9.841, 3.925, 6.862], [7.549, 4.435, 11.447], [10.172, 7.032, 11.585], [1.538, 3.644, 12.253], [1.359, 10.039, 5.382], [8.41, 9.022, 7.329], [3.289, 8.158, 5.562], [5.456, 6.79, 6.358], [9.697, 5.743, 10.597], [3.045, 9.826, 7.575], [9.927, 9.384, 6.9], [4.514, 6.55, 9.902], [8.284, 3.799, 7.324], [3.66, 0.936, 12.119], [2.368, 5.258, 21.84], [10.483, 0.13, 6.027], [2.072, 0.539, 12.229], [7.74, 1.018, 5.91], [6.879, 6.454, 7.053], [4.402, 2.863, 6.069], [0.426, 1.409, 6.897], [9.763, 0.578, 9.728], [3.821, 6.833, 6.341], [3.861, 0.31, 5.299], [8.635, 1.195, 17.964], [5.16, 3.297, 15.994], [8.003, 7.577, 6.724], [0.567, 2.962, 7.288], [3.082, 6.84, 7.82], [0.072, 1.936, 10.127], [7.867, 2.301, 6.896], [8.279, 9.181, 8.921], [9.19, 0.723, 5.156], [6.716, 6.516, 8.672], [3.444, 5.372, 5.715], [4.472, 10.071, 8.348], [1.948, 3.514, 6.714], [2.816, 0.607, 17.852], [4.279, 0.271, 9.808], [2.856, 9.693, 5.944], [3.957, 7.733, 12.256], [9.582, 2.991, 10.911], [3.409, 5.762, 9.008], [6.405, 8.052, 10.799], [7.272, 0.484, 18.423], [8.104, 3.951, 8.916], [0.556, 2.949, 8.906], [3.469, 4.04, 6.664], [5.265, 6.861, 17.717], [7.447, 10.14, 6.691], [3.834, 1.235, 15.763], [4.488, 5.526, 18.257], [5.945, 1.863, 11.125], [2.723, 4.144, 11.304], [1.264, 7.002, 12.035], [3.98, 4.497, 8.169], [5.157, 0.792, 7.522], [2.343, 5.185, 10.08], [8.022, 10.229, 11.445], [4.39, 1.606, 10.795], [7.414, 4.981, 6.628], [9.036, 9.701, 10.252], [1.966, 9.447, 12.326], [7.506, 6.545, 21.573], [6.896, 0.345, 20.045], [7.697, 1.629, 21.553], [7.536, 2.925, 20.156], [9.306, 0.342, 20.913], [2.473, 8.035, 22.239], [4.473, 2.468, 19.803], [6.049, 1.285, 13.809], [5.781, 5.399, 21.858], [9.307, 2.567, 22.27], [2.292, 9.57, 25.856], [1.072, 6.025, 18.734], [2.29, 2.886, 24.331], [3.812, 7.268, 15.929], [5.79, 8.135, 24.336], [2.31, 9.347, 20.748], [4.04, 6.732, 23.85], [5.775, 2.52, 22.084], [9.292, 9.566, 25.861], [7.54, 9.254, 24.044], [2.29, 1.51, 25.803], [9.065, 5.399, 21.709], [0.439, 8.74, 19.917], [4.043, 0.221, 25.428], [1.35, 4.758, 17.202], [7.392, 6.848, 18.136], [2.291, 6.76, 25.806], [0.541, 9.253, 24.04], [0.544, 6.732, 23.849], [0.797, 10.078, 21.934], [0.54, 4.003, 24.038], [5.791, 2.887, 24.331], [7.542, 0.219, 25.429], [2.288, 4.318, 25.857], [7.539, 6.734, 23.85], [3.64, 7.914, 20.072], [4.04, 1.482, 23.847], [7.541, 5.47, 25.429], [0.543, 1.482, 23.845], [9.291, 2.886, 24.33], [9.162, 8.29, 22.033], [5.792, 4.315, 25.86], [7.304, 7.905, 20.023], [4.04, 5.47, 25.432], [7.542, 1.482, 23.846], [0.426, 7.928, 17.697], [0.542, 5.469, 25.428], [9.291, 6.757, 25.804], [4.324, 2.292, 17.633], [4.041, 4.004, 24.043], [4.149, 10.26, 21.338], [9.291, 8.136, 24.335], [2.283, 2.581, 22.29], [4.044, 9.256, 24.039], [9.291, 1.506, 25.799], [0.501, 3.35, 20.351], [2.292, 8.136, 24.334], [3.891, 1.704, 21.528], [0.542, 0.221, 25.427], [4.83, 9.006, 15.835], [3.864, 6.505, 21.68], [1.962, 3.997, 15.201], [5.79, 9.564, 25.865], [9.282, 7.025, 12.927], [9.292, 4.316, 25.858], [5.699, 8.031, 22.012], [5.886, 4.018, 20.297], [7.09, 9.415, 17.85], [0.563, 1.673, 21.705], [5.792, 1.504, 25.798], [7.542, 4.004, 24.041], [5.788, 6.755, 25.806], [0.485, 6.272, 16.202], [0.519, 5.318, 20.84], [4.184, 5.452, 19.841], [2.208, 10.249, 16.034], [8.07, 5.352, 16.836], [9.203, 7.388, 18.329], [2.058, 0.952, 20.353], [6.634, 8.603, 13.575], [7.275, 7.537, 15.964], [8.656, 3.106, 14.802], [6.019, 1.234, 17.717], [8.149, 3.292, 16.792], [2.458, 8.243, 17.089], [3.294, 5.553, 17.125], [5.54, 9.012, 20.168], [6.045, 3.958, 13.487], [5.357, 4.142, 18.188], [0.598, 9.985, 17.483], [1.247, 1.25, 11.033], [4.406, 2.609, 14.314], [9.944, 8.457, 10.77], [6.097, 9.72, 12.032], [4.821, 6.138, 14.594], [7.146, 5.516, 19.645], [2.5, 7.759, 14.393], [9.21, 6.731, 15.092], [0.665, 2.894, 14.212], [1.651, 1.115, 13.685], [0.874, 1.529, 16.034], [10.162, 3.539, 17.274], [9.847, 8.476, 15.796], [5.332, 6.098, 12.701], [6.771, 9.473, 15.683], [0.836, 1.575, 18.212], [7.361, 2.683, 12.692], [2.348, 3.122, 17.936]]}, "structure_after_r2SCAN": {"cell_angstrom": [10.5, 10.5, 31.0], "elements": "Si Si O O O Si O Si Si O O Si O O Si O O O O O O Si O O Si Si Si Si O O O Si O O O O Si O Si O O O O O Si O O O Si O O Si O Si O O Si O O O Si O Si O O O O O Si O Si O Hf O Hf O O O O O O O O O Hf Hf Hf Hf O O O O O O O Hf Hf Hf O O O O O Hf Hf O O O O Hf O Hf O O O Hf O Hf Hf O Hf O O Hf O O O O Hf Hf Hf O Hf O O O O O Hf O Hf O O O O Po O Po O O O O O O O Po O O Po O O O O Po O Po O O O Po Po O O O O Po Po Po Po O", "tags": "110100111011100001001011010000100110001000000011011111000101111100111011111111111121212121222112112221222221222212122122121212212121112121111222111111111111111111111111111111111111", "positions_angstrom": [[2.196, 7.973, 12.65], [5.715, 7.504, 9.44], [6.332, 1.3, 5.135], [3.551, 4.899, 12.3], [5.314, 8.679, 8.343], [4.929, 1.329, 5.989], [3.452, 2.944, 10.494], [8.705, 4.367, 10.405], [9.201, 9.462, 21.083], [9.841, 3.925, 6.862], [7.485, 4.463, 11.462], [10.061, 7.012, 11.527], [1.352, 3.624, 12.111], [1.359, 10.039, 5.382], [8.41, 9.022, 7.329], [3.289, 8.158, 5.562], [5.456, 6.79, 6.358], [9.605, 5.741, 10.533], [3.045, 9.826, 7.575], [9.927, 9.384, 6.9], [4.502, 6.524, 9.904], [8.284, 3.799, 7.324], [3.537, 0.902, 12.1], [1.334, 5.47, 21.562], [10.483, 0.13, 6.027], [1.934, 0.548, 12.153], [7.74, 1.018, 5.91], [6.879, 6.454, 7.053], [4.402, 2.863, 6.069], [0.426, 1.409, 6.897], [9.678, 0.61, 9.723], [3.821, 6.833, 6.341], [3.861, 0.31, 5.299], [7.916, 1.359, 18.004], [4.782, 3.39, 15.923], [8.003, 7.577, 6.724], [0.567, 2.962, 7.288], [3.082, 6.84, 7.82], [0.011, 1.962, 10.102], [7.867, 2.301, 6.896], [8.279, 9.181, 8.921], [9.19, 0.723, 5.156], [6.716, 6.516, 8.672], [3.444, 5.372, 5.715], [4.472, 10.071, 8.348], [1.948, 3.514, 6.714], [2.216, 0.794, 17.75], [4.243, 0.259, 9.803], [2.856, 9.693, 5.944], [3.773, 7.798, 12.214], [9.498, 2.977, 10.903], [3.39, 5.758, 8.998], [6.334, 8.068, 10.812], [6.551, 0.658, 18.47], [8.104, 3.951, 8.916], [0.556, 2.949, 8.906], [3.469, 4.04, 6.664], [4.57, 7.021, 17.737], [7.447, 10.14, 6.691], [3.232, 1.438, 15.651], [3.737, 5.674, 18.174], [5.817, 1.84, 11.172], [2.561, 4.153, 11.243], [1.161, 6.977, 11.867], [3.98, 4.497, 8.169], [5.157, 0.792, 7.522], [2.264, 5.193, 9.993], [7.939, 10.248, 11.433], [4.279, 1.6, 10.796], [7.414, 4.981, 6.628], [8.977, 9.734, 10.26], [1.766, 9.466, 12.143], [6.704, 6.648, 21.513], [6.069, 0.397, 20.053], [6.854, 1.721, 21.505], [6.67, 2.965, 20.062], [8.474, 0.436, 20.865], [1.644, 8.154, 22.089], [3.646, 2.6, 19.711], [5.81, 1.402, 13.922], [4.938, 5.527, 21.755], [8.458, 2.712, 22.129], [1.415, 9.699, 25.729], [0.467, 6.239, 18.435], [1.413, 3.015, 24.204], [3.295, 7.443, 15.85], [4.912, 8.264, 24.209], [1.497, 9.419, 20.589], [3.163, 6.86, 23.723], [4.918, 2.657, 21.989], [8.414, 9.695, 25.734], [6.663, 9.382, 23.917], [1.412, 1.638, 25.676], [8.356, 5.596, 21.612], [-0.401, 8.814, 19.817], [3.165, 0.349, 25.301], [0.702, 4.916, 16.941], [6.708, 6.852, 18.079], [1.414, 6.889, 25.679], [-0.337, 9.382, 23.914], [-0.334, 6.861, 23.722], [0.02, 10.189, 21.803], [-0.337, 4.132, 23.911], [4.913, 3.015, 24.204], [6.664, 0.348, 25.302], [1.411, 4.447, 25.73], [6.662, 6.862, 23.723], [2.82, 8.019, 19.914], [3.162, 1.611, 23.72], [6.664, 5.598, 25.302], [-0.334, 1.61, 23.718], [8.414, 3.014, 24.203], [8.319, 8.417, 21.932], [4.915, 4.443, 25.733], [6.492, 7.967, 19.921], [3.163, 5.599, 25.305], [6.665, 1.61, 23.719], [-0.271, 8.062, 17.552], [-0.336, 5.598, 25.302], [8.414, 6.885, 25.677], [3.666, 2.459, 17.533], [3.164, 4.133, 23.916], [3.264, 10.419, 21.09], [8.414, 8.264, 24.208], [1.424, 2.673, 22.115], [3.167, 9.385, 23.912], [8.414, 1.634, 25.672], [-0.364, 3.3, 20.102], [1.415, 8.265, 24.207], [3.091, 1.837, 21.454], [-0.336, 0.349, 25.3], [4.307, 9.192, 15.729], [2.963, 6.612, 21.554], [1.317, 4.145, 15.03], [4.913, 9.693, 25.738], [9.216, 6.941, 12.889], [8.414, 4.445, 25.731], [4.84, 8.158, 21.879], [5.081, 4.132, 20.225], [6.413, 9.601, 17.868], [-0.326, 1.759, 21.607], [4.915, 1.633, 25.671], [6.664, 4.133, 23.914], [4.911, 6.884, 25.679], [-0.31, 6.387, 15.95], [-0.399, 5.354, 20.495], [3.359, 5.561, 19.735], [1.558, 10.419, 15.991], [7.318, 5.363, 16.749], [8.517, 7.436, 18.168], [1.059, 1.054, 20.07], [6.579, 8.72, 13.604], [6.631, 7.687, 16.043], [8.289, 3.291, 14.645], [5.308, 1.375, 17.72], [7.587, 3.386, 16.652], [1.789, 8.341, 16.87], [2.672, 5.692, 16.927], [4.746, 9.075, 20.026], [5.789, 4.051, 13.428], [4.622, 4.302, 18.11], [0.007, 10.124, 17.434], [1.229, 1.255, 10.895], [4.128, 2.642, 14.247], [9.832, 8.474, 10.797], [6.056, 9.726, 12.004], [4.431, 6.265, 14.602], [6.438, 5.555, 19.615], [2.114, 7.854, 14.246], [8.533, 6.961, 14.905], [0.24, 2.847, 14.041], [1.404, 1.138, 13.549], [0.217, 1.634, 15.776], [9.524, 3.727, 17.184], [9.187, 8.69, 15.637], [5.032, 6.16, 12.755], [6.257, 9.618, 15.768], [0.24, 1.771, 18.258], [7.148, 2.781, 12.746], [1.67, 3.31, 17.824]]}, "run_times": ["melt and quench of 2 cells with the learned potential PET-MAD, 64 runs (180 atoms): 2,282 to 5,614 s each on 4 vCPUs (AMD EPYC, Intel Xeon).", "r²SCAN relaxation, 125 runs (180 atoms): 620 to 2,383 s each on 16 vCPUs (AMD EPYC, Intel Xeon).", "HSE06 single point, 4 runs (180 atoms): 995 to 1,113 s each on 16 vCPUs (AMD EPYC)."]}